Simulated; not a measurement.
{"formula": "La4InSbS9", "space_group": "P4_12_12", "property": "the gap and the moments in a hybrid functional", "method": {"name": "a hybrid functional, starting from the crystal as relaxed in r²SCAN", "program": "dft", "settings": {"hybrid": "r2SCAN0"}, "run_in": "r²SCAN0", "as_run": ["The DFT code calculated the crystal as relaxed in r²SCAN, with no atom moved, in r²SCAN0, which has 25% exact exchange at every range, with the rest of exchange and correlation from r²SCAN."], "in_general": "Bands and any moments are made self-consistent in the hybrid from the ground state's magnetic order, with atoms held and without spin–orbit coupling. The less a crystal screens, the more exact exchange it needs. In our tests against 125 nonmagnetic solids' measured gaps, HSE06 was mostly nearer where PBE0 gave under 5 eV, which averaged 0.5 too wide. PBE0 was nearer above. Beyond 6.5 eV both fell short. The DFT code gives the levels and the moments, and our own scripts find the band edges among them."}, "notes": ["The DFT code calculated the crystal as relaxed in r²SCAN, with no atom moved, in r²SCAN0, which has 25% exact exchange at every range, with the rest of exchange and correlation from r²SCAN."], "structure": {"cell": {"a": 10.36, "c": 28.413}, "sites": [["La", "8b", 0.0007, 0.2333, 0.1991], ["La", "8b", 0.0101, 0.351, 0.0517], ["La", "8b", 0.0566, 0.7279, 0.9072], ["La", "8b", 0.06, 0.2748, 0.9105], ["In", "8b", 0.0122, 0.7966, 0.0468], ["Sb", "8b", 0.0085, 0.1346, 0.6935], ["S", "4a", 0.1813, 0.1813, 0], ["S", "4a", 0.8095, 0.8095, 0], ["S", "8b", 0.0033, 0.6049, 0.0981], ["S", "8b", 0.0001, 0.4967, 0.717], ["S", "8b", 0.0049, 0.983, 0.103], ["S", "8b", 0.0108, 0.1727, 0.7877], ["S", "8b", 0.0194, 0.8134, 0.8001], ["S", "8b", 0.1744, 0.7017, 0.626], ["S", "8b", 0.1869, 0.2991, 0.1273], ["S", "8b", 0.1941, 0.7982, 0.5049]], "relaxed_in": "r²SCAN", "starting_structure": "a measured one from the Crystallography Open Database"}, "values": {"band_gap_by_r²SCAN0_in_eV": 4.15}, "notes_on_the_results": {"notes": ["Band gap (r²SCAN0): 4.15 eV, direct, at Γ. The conduction bands are as low at X, to within 0.01 eV. r²SCAN's own gap is 2.66 eV, from Γ to M, and its least direct gap is 2.68 eV."]}, "run_times": {"this_calculation": ["r²SCAN0 single point (120 atoms, 4 k-points): 9.0 min on 32 vCPUs (Intel Xeon)."]}}